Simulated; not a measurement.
{"formula": "SrIrGa", "space_group": "P4/nmm", "property": "Bader charges", "method": {"name": "r²SCAN, with Bader's analysis of the density", "program": "our DFT code", "known_error": "In our tests on over 100 crystals, our DFT code's and VASP's mean charges of an element differed by 0.01 e in the median, and by about 0.3 e at most, in perchlorates, where our DFT code's match a calculation with all the electrons."}, "notes": ["A Bader charge is not an oxidation state: in a salt it's usually smaller, and in an alloy it also counts how the atoms share the space.", "Our own script averages the atoms' charges, and gives any maximum of the density on a bond between two like atoms of a non-metal or metalloid to those atoms.", "Electrons between the atoms, as in an electride, count as an atom's unless the density has a maximum there.", "The values leave out spin–orbit coupling."], "caution": "The crystal's structure or ground state is in some doubt; see the notes after the results.", "values": {"mean_charges_e": {"Sr": 1.31, "Ir": -1.09, "Ga": -0.22}, "mean_basin_volumes_Å3": {"Sr": 22.2, "Ir": 23.2, "Ga": 26.1}}, "structure": {"origin_choice": 2, "cell": {"a": 4.381, "c": 7.452}, "sites": [["Sr", "2c", 0.25, 0.25, 0.3059], ["Ir", "2a", 0.75, 0.25, 0], ["Ga", "2c", 0.25, 0.25, 0.8329]], "relaxed_in": "r²SCAN", "starting_structure": "a calculated one from the Open Quantum Materials Database"}, "ground_state": {"method": "r²SCAN", "program": "our DFT code", "energy_above_hull_meV_per_atom": 0, "magnetic_order": "none"}, "notes_on_the_results": {"notes": ["The remaining notes are on the crystal's structure and ground state.", "The ground state's bands, in r²SCAN, touch or overlap only slightly, and that functional can close a real gap.", "Spin–orbit coupling takes the ground state's density of states at the Fermi level from 0.12 to 0.26 per eV per atom."]}, "run_times": {"this_property": ["Our DFT code, r²SCAN single point with Bader charges (6 atoms, 640 k-points): 21 s on 4 vCPUs (AMD EPYC)."]}}